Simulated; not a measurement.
{"formula": "Y4NiPd3", "space_group": "Pm", "property": "Bader charges", "method": {"name": "r²SCAN, with Bader's analysis of the density", "program": "our DFT code", "known_error": "In our tests on over 100 crystals, our DFT code's and VASP's mean charges of an element differed by 0.01 e in the median, and by about 0.3 e at most, in perchlorates, where our DFT code's match a calculation with all the electrons."}, "notes": ["Sites are numbered by element in the order of the structure's list, and are given only where an element's atoms differ by 0.05 e or more.", "A Bader charge is not an oxidation state: in a salt it's usually smaller, and in an alloy it also counts how the atoms share the space.", "Our own script averages the atoms' charges, and gives any maximum of the density on a bond between two like atoms of a non-metal or metalloid to those atoms.", "Electrons between the atoms, as in an electride, count as an atom's unless the density has a maximum there."], "structure": {"cell": {"a": 5.511, "b": 4.501, "c": 7.009, "beta": 90.49}, "sites": [["Y", "1a", 0, 0, 0], ["Y", "1a", 0.2241, 0, 0.5065], ["Y", "1b", 0.5058, 0.5, 0.1309], ["Y", "1b", 0.7191, 0.5, 0.6431], ["Ni", "1a", 0.5043, 0, 0.8578], ["Pd", "1a", 0.7116, 0, 0.3634], ["Pd", "1b", 0.0148, 0.5, 0.2805], ["Pd", "1b", 0.2215, 0.5, 0.7827]], "relaxed_in": "r²SCAN", "starting_structure": "a calculated one from the Open Quantum Materials Database"}, "values": {"mean_charges_e": {"Y": 1.6, "Ni": -1.44, "Pd": -1.66}, "charges_of_unlike_sites_e": {"Pd1": -1.64, "Pd2": -1.6, "Pd3": -1.74}, "mean_basin_volumes_Å3": {"Y": 16.4, "Ni": 24.2, "Pd": 28.0}}, "ground_state": {"method": "r²SCAN", "program": "our DFT code", "energy_above_hull_meV_per_atom": 11, "magnetic_order": "none"}, "run_times": {"this_property": ["Our DFT code, r²SCAN single point with Bader charges (8 atoms, 540 k-points): 26 s on 16 vCPUs (AMD EPYC)."]}}